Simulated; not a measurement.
{"material": "amorphous SiO₂/largely crystalline HfO₂ with an oxide layer of 50% Be and 50% La, at 3.6×10¹⁴ cations/cm²", "family": "thinner and thicker dipole layers between amorphous silica and largely crystalline hafnia", "design": {"dopant": "La", "codopant": "Be", "share": 50, "cations": 4}, "added_cations_1e14_per_cm2": {"Be": 1.81, "La": 1.81}, "method": "Learned potentials made this structure. NEP89 quenched the two films, and PET-MAD relaxed them, and then, with every mass set to 25 u, melted the middle of the stack at 5000 K, held it at 3200 K for 4.5 ps, cooled it to 1400 K in 9 ps and then to 100 K, and relaxed it. r²SCAN at 500 eV (PAW, Γ point, dipole correction) then relaxed it for up to 12 steps, towards 0.12 eV/Å. Atoms tagged 0 stayed where the potentials put them, and those tagged 2 moved as one body. The undoped stacks' and crystalline oxides' values were calculated beforehand in the DFT code, with the same PAW files. A threshold shift is the vacuum step of a blank, which is the same stack with a layer of HfO₂, less this stack's. The blank's layer has as many cations as this one. What HSE06 adds to the blank is taken from a blank with eight. No cell was tested for whether bonds still join the silica to the hafnia.", "check_against_measurements": "At this dose the method failed its check. With La, Al and Y, mean shifts from the blank were 0.165 V off, where predicting no shift gives 0.166, though the three came out in the measured order. From the stack with no layer, which wasn't the check's zero, they were 0.05 V off. The measured values were interpolated or scaled from other doses, and the other elements and quantities are unchecked at this one. No measured shift was compared for Be. Measured with La alone, in other stacks: −55 mV for each 10¹⁴/cm² (Suarez-Segovia et al., IEEE Electron Device Letters), and −0.35 V from a cap of unknown dose (Sato et al., VLSI Symposium 2008).", "limits": "There is no silicon channel, gate metal or fixed charge, and the layer was put at the interface by hand. The potentials have no explicit long-range electrostatics. PET-MAD's energies favour large dipoles more than r²SCAN's do, so it probably exaggerates differences between layers. The slab's free faces can set its gap. The melt's height is fixed by an assumed volume for each oxide, which the added thickness mostly repeats.", "note": "This is one small glass. Its step scatters from glass to glass by 0.6 to 1.2 V, depending on the layer, so only the mean of many is a prediction. A state's shares are as the DFT code divides it among the atoms, and another division would give other shares.", "zero_of_the_shifts": "The blank only adds HfO₂ to HfO₂, which should shift nothing, yet its vacuum step lies 0.21 ± 0.05 V from that of the stack with no layer, for an unknown cause. So the zero of these shifts is unsure by about that much, and those from the blank were mostly more negative than the measured ones.", "threshold_shift_of_all_cells_V": {"mean": -0.301, "standard_error": 0.077, "cells": 127, "mean_from_the_stack_with_no_layer": -0.089}, "r2SCAN": {"vacuum_step_hafnia_less_silica_eV": -0.681, "slab_gap_eV": 3.881, "highest_filled_state_shares": {"Si": 0.0, "O": 0.95, "Hf": 0.05, "La": 0.0, "Be": 0.0}, "lowest_empty_state_shares": {"Si": 0.01, "O": 0.39, "Hf": 0.58, "La": 0.02, "Be": 0.0}, "threshold_shift_V": -0.579, "largest_force_left_eV_per_angstrom": 0.065, "dopants": {"Be": {"effective_coordination_number": 2.92, "oxygen_bond_angstrom": 1.528, "share_of_its_oxygens_on_Si": 0.33, "share_of_its_oxygens_on_Hf": 0.83}, "La": {"effective_coordination_number": 4.22, "oxygen_bond_angstrom": 2.347, "share_of_its_oxygens_on_Si": 0.44, "share_of_its_oxygens_on_Hf": 0.56}}, "Si_O_Si_bridges": 44, "oxygens_on_one_Si": 8, "O_O_bonds": 0}, "structure_from_the_learned_potentials": {"cell_angstrom": [10.5, 10.5, 28.0], "elements": "Si O Si O O O O O O Si O O O O Si Si O Si O Si O O O O Si O Si Si O O Si O O Si Si Si O O O Si O Si O O O Si Si Si Si O O O O O O O O O O O Si Si O O Si O O Si O O O O O O O Hf Hf O O Hf O O O Hf O O Hf O Hf O O Hf O Hf O O Hf Hf O O Hf O O Hf O O O O Hf Hf Hf O O O O O Hf O Hf O O O O O O O O Hf Hf O O O Hf Hf Hf O O O O O O Hf Hf O O O O La O O La Be Be", "tags": "000101000011010100011110011110011111011001010010000110010001110111100011112121111121212121212111112212112121222211122122222112111221221212221222111111111", "positions_angstrom": [[9.522, 5.212, 6.644], [1.116, 10.161, 7.854], [8.882, 2.516, 6.637], [3.143, 9.857, 11.987], [2.77, 6.05, 5.811], [8.25, 3.144, 12.551], [8.828, 3.955, 5.86], [6.67, 3.954, 9.21], [2.35, 8.626, 5.929], [1.227, 9.735, 6.265], [9.538, 8.291, 12.902], [8.894, 5.703, 12.514], [7.623, 1.512, 6.37], [4.291, 5.773, 9.748], [9.323, 7.994, 6.584], [3.381, 4.44, 9.403], [2.025, 3.406, 5.549], [4.542, 7.228, 9.094], [2.175, 1.933, 7.6], [2.146, 0.558, 12.682], [8.445, 1.099, 10.854], [0.187, 1.273, 9.425], [2.239, 2.012, 11.983], [5.944, 7.46, 8.276], [6.15, 8.318, 6.896], [3.4, 1.079, 16.778], [8.83, 7.201, 11.86], [10.445, 8.182, 9.598], [2.822, 0.253, 9.66], [8.635, 5.38, 8.011], [1.447, 2.0, 6.142], [5.293, 2.757, 14.124], [6.159, 2.17, 11.13], [6.182, 1.535, 14.603], [9.278, 4.241, 11.937], [1.871, 3.629, 11.928], [1.71, 0.561, 5.422], [4.256, 3.113, 9.65], [5.148, 0.201, 14.751], [3.375, 7.465, 6.38], [9.518, 6.581, 5.801], [7.514, 1.833, 11.966], [7.717, 8.217, 6.476], [4.234, 8.398, 10.233], [3.365, 7.484, 8.005], [2.111, 4.739, 6.525], [2.866, 9.312, 10.443], [8.258, 4.146, 8.987], [6.875, 0.624, 7.536], [3.033, 4.495, 7.821], [9.944, 7.774, 8.09], [7.075, 0.94, 13.275], [0.28, 3.79, 12.244], [5.924, 9.937, 6.988], [8.842, 2.826, 8.235], [9.685, 9.497, 10.084], [4.935, 7.755, 5.924], [0.576, 4.932, 7.024], [10.242, 9.147, 5.895], [1.543, 8.412, 10.066], [9.226, 0.443, 9.59], [5.78, 2.666, 9.642], [5.98, 1.523, 8.528], [9.846, 7.051, 10.588], [3.661, 0.251, 15.413], [9.048, 4.273, 10.348], [7.325, 7.72, 11.68], [1.67, 0.915, 8.752], [10.326, 1.927, 6.265], [8.086, 10.448, 8.381], [2.12, 4.228, 10.398], [3.434, 9.269, 16.085], [6.909, 1.783, 16.011], [10.423, 7.218, 16.434], [1.405, 4.614, 22.574], [6.784, 1.638, 18.022], [8.41, 6.06, 21.044], [0.976, 8.401, 14.328], [8.943, 8.724, 18.41], [10.17, 10.481, 17.927], [1.34, 6.363, 18.953], [1.703, 3.708, 18.793], [6.653, 2.224, 20.568], [9.972, 7.005, 18.479], [1.399, 2.171, 22.511], [5.346, 3.152, 18.332], [3.154, 3.467, 22.15], [8.544, 0.864, 18.934], [6.655, 3.474, 22.154], [4.688, 8.614, 18.742], [4.908, 9.865, 22.57], [10.102, 3.314, 18.486], [10.152, 7.466, 20.553], [1.813, 8.046, 16.082], [8.303, 6.039, 18.988], [7.996, 3.407, 18.312], [2.918, 5.404, 18.154], [3.3, 9.866, 18.345], [6.658, 10.194, 20.757], [8.411, 9.872, 22.568], [6.539, 4.868, 18.169], [3.158, 4.938, 20.758], [3.32, 3.878, 16.917], [6.704, 8.595, 18.608], [10.155, 10.193, 20.747], [4.65, 0.843, 18.962], [3.153, 2.217, 20.563], [6.2, 4.834, 16.207], [4.908, 0.808, 21.048], [10.158, 8.72, 22.136], [1.406, 0.805, 21.036], [10.147, 2.22, 20.557], [2.635, 0.643, 14.236], [7.341, 8.499, 14.718], [8.674, 6.251, 15.157], [8.406, 2.178, 22.52], [4.908, 6.056, 21.047], [1.702, 0.774, 18.912], [3.16, 8.719, 22.141], [6.668, 7.472, 20.562], [3.162, 7.465, 20.558], [3.16, 10.19, 20.75], [4.902, 4.617, 22.578], [9.805, 9.895, 16.071], [10.372, 1.88, 17.286], [1.408, 7.424, 22.506], [10.059, 4.98, 17.338], [9.314, 8.341, 14.991], [6.715, 6.607, 15.43], [8.418, 7.428, 22.519], [6.657, 4.944, 20.765], [6.608, 10.187, 17.595], [8.406, 0.812, 21.042], [1.407, 6.051, 21.04], [3.306, 2.422, 18.36], [4.901, 2.174, 22.524], [2.705, 4.433, 13.004], [4.913, 7.424, 22.517], [8.407, 4.622, 22.575], [10.157, 4.938, 20.754], [1.388, 8.981, 17.842], [6.663, 8.722, 22.146], [10.154, 3.468, 22.146], [1.409, 9.865, 22.561], [2.811, 6.414, 16.406], [0.71, 10.398, 12.514], [6.627, 7.097, 17.33], [4.08, 4.537, 14.762], [5.252, 6.785, 14.103], [4.783, 5.711, 18.902], [5.79, 8.719, 12.962], [9.757, 5.778, 16.116], [0.427, 9.03, 13.022]]}, "structure_after_r2SCAN": {"cell_angstrom": [10.5, 10.5, 28.0], "elements": "Si O Si O O O O O O Si O O O O Si Si O Si O Si O O O O Si O Si Si O O Si O O Si Si Si O O O Si O Si O O O Si Si Si Si O O O O O O O O O O O Si Si O O Si O O Si O O O O O O O Hf Hf O O Hf O O O Hf O O Hf O Hf O O Hf O Hf O O Hf Hf O O Hf O O Hf O O O O Hf Hf Hf O O O O O Hf O Hf O O O O O O O O Hf Hf O O O Hf Hf Hf O O O O O O Hf Hf O O O O La O O La Be Be", "tags": "000101000011010100011110011110011111011001010010000110010001110111100011112121111121212121212111112212112121222211122122222112111221221212221222111111111", "positions_angstrom": [[9.522, 5.212, 6.644], [1.116, 10.161, 7.854], [8.882, 2.516, 6.637], [3.118, 9.837, 11.959], [2.77, 6.05, 5.811], [8.217, 3.123, 12.548], [8.828, 3.955, 5.86], [6.67, 3.954, 9.21], [2.35, 8.626, 5.929], [1.227, 9.735, 6.265], [9.526, 8.236, 12.845], [8.865, 5.677, 12.47], [7.623, 1.512, 6.37], [4.268, 5.775, 9.749], [9.323, 7.994, 6.584], [3.368, 4.431, 9.405], [2.025, 3.406, 5.549], [4.542, 7.228, 9.094], [2.175, 1.933, 7.6], [2.114, 0.512, 12.665], [8.457, 1.112, 10.826], [0.192, 1.268, 9.42], [2.187, 1.966, 11.953], [5.944, 7.46, 8.276], [6.15, 8.318, 6.896], [3.449, 0.826, 16.715], [8.828, 7.165, 11.796], [10.454, 8.177, 9.593], [2.841, 0.245, 9.629], [8.635, 5.38, 8.011], [1.447, 2.0, 6.142], [5.283, 2.584, 14.046], [6.158, 2.148, 11.119], [6.191, 1.381, 14.534], [9.255, 4.207, 11.931], [1.837, 3.583, 11.9], [1.71, 0.561, 5.422], [4.258, 3.118, 9.651], [5.168, 0.036, 14.646], [3.375, 7.465, 6.38], [9.518, 6.581, 5.801], [7.51, 1.798, 11.949], [7.717, 8.217, 6.476], [4.24, 8.405, 10.214], [3.365, 7.484, 8.005], [2.111, 4.739, 6.525], [2.868, 9.31, 10.421], [8.258, 4.146, 8.987], [6.875, 0.624, 7.536], [3.033, 4.495, 7.821], [9.944, 7.774, 8.09], [7.117, 0.843, 13.218], [0.254, 3.752, 12.24], [5.924, 9.937, 6.988], [8.842, 2.826, 8.235], [9.688, 9.486, 10.082], [4.935, 7.755, 5.924], [0.576, 4.932, 7.024], [10.242, 9.147, 5.895], [1.554, 8.409, 10.034], [9.232, 0.432, 9.585], [5.782, 2.666, 9.642], [5.98, 1.523, 8.528], [9.876, 7.018, 10.554], [3.681, 0.061, 15.318], [9.057, 4.244, 10.34], [7.326, 7.661, 11.563], [1.67, 0.915, 8.752], [10.326, 1.927, 6.265], [8.086, 10.448, 8.381], [2.092, 4.185, 10.37], [3.472, 9.045, 15.89], [6.924, 1.594, 15.934], [10.514, 6.958, 16.325], [1.448, 4.326, 22.463], [6.817, 1.378, 17.948], [8.453, 5.771, 20.933], [1.017, 8.22, 14.213], [9.004, 8.447, 18.305], [10.242, 10.225, 17.867], [1.378, 6.086, 18.852], [1.745, 3.443, 18.689], [6.696, 1.935, 20.457], [10.018, 6.72, 18.365], [1.441, 1.882, 22.401], [5.396, 2.897, 18.244], [3.196, 3.178, 22.04], [8.575, 0.569, 18.837], [6.698, 3.185, 22.044], [4.746, 8.362, 18.633], [4.951, 9.576, 22.46], [10.148, 3.06, 18.388], [10.195, 7.178, 20.442], [1.87, 7.811, 15.956], [8.358, 5.744, 18.879], [8.04, 3.134, 18.212], [2.968, 5.165, 18.054], [3.354, 9.602, 18.259], [6.701, 9.905, 20.647], [8.454, 9.583, 22.458], [6.59, 4.608, 18.075], [3.201, 4.649, 20.648], [3.38, 3.643, 16.832], [6.763, 8.37, 18.514], [10.197, 9.904, 20.636], [4.702, 0.584, 18.864], [3.196, 1.928, 20.452], [6.239, 4.609, 16.115], [4.951, 0.519, 20.938], [10.201, 8.432, 22.026], [1.448, 0.516, 20.925], [10.19, 1.932, 20.446], [2.639, 0.582, 14.205], [7.385, 8.269, 14.647], [8.73, 6.022, 15.093], [8.449, 1.89, 22.409], [4.951, 5.767, 20.936], [1.731, 0.488, 18.819], [3.202, 8.43, 22.03], [6.711, 7.183, 20.451], [3.204, 7.176, 20.447], [3.203, 9.901, 20.639], [4.945, 4.328, 22.468], [9.879, 9.645, 16.008], [10.411, 1.614, 17.213], [1.45, 7.135, 22.395], [10.12, 4.71, 17.211], [9.364, 8.117, 14.933], [6.783, 6.371, 15.351], [8.46, 7.139, 22.408], [6.7, 4.655, 20.654], [6.643, 9.937, 17.468], [8.449, 0.523, 20.931], [1.45, 5.762, 20.929], [3.361, 2.181, 18.27], [4.944, 1.885, 22.414], [2.682, 4.39, 12.959], [4.956, 7.136, 22.406], [8.45, 4.333, 22.465], [10.2, 4.649, 20.644], [1.469, 8.718, 17.717], [6.706, 8.433, 22.036], [10.196, 3.179, 22.036], [1.452, 9.576, 22.45], [2.886, 6.192, 16.319], [0.683, 10.341, 12.521], [6.702, 6.876, 17.234], [4.104, 4.386, 14.692], [5.3, 6.573, 14.037], [4.834, 5.462, 18.794], [5.797, 8.545, 12.961], [9.838, 5.535, 16.008], [0.421, 8.955, 12.994]]}, "run_times": ["melt and quench of 2 cells with the learned potential PET-MAD, 64 runs (153 atoms): 1,815 to 4,744 s each on 4 vCPUs (AMD EPYC, Intel Xeon).", "r²SCAN relaxation, 127 runs (153 atoms): 96 to 649 s each on 16 vCPUs (AMD EPYC, Intel Xeon).", "HSE06 single point, 4 runs (153 atoms): 370 to 755 s each on 16 vCPUs (AMD EPYC, Intel Xeon)."]}